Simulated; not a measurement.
{"formula": "RhPt4Zn5", "space_group": "P4/mmm", "property": "optical response and colour of a metal", "method": {"name": "r²SCAN", "program": "dft", "known_error": "In our tests on 21 metals, its reflectance near 633 nm missed the measured one by 4 percentage points in the median, but by 19 to 28 in copper, TiN and AuAl₂, and in an earlier test by 38 in VN."}, "notes": ["The spectrum is that of independent particles, without local fields or spin–orbit coupling. The free electrons' damping isn't calculated, but taken as 0.1 eV. The transitions between bands are smeared by 0.1 eV, and their lifetimes, which would smooth peaks and dips, are left out.", "A reflectance is a flat surface's at normal incidence, and the colour is that of its mirror reflection in daylight. They and ε are means over polarisations. The film is free-standing and has that mean ε, and the sunlight is AM1.5G. The sphere is far smaller than the wavelength, and a value for a range is a mean over photon energy.", "The lowest plasmon is taken as the first energy at which ε₁ rises through zero with an ε₂ under 2, or under 5 if that zero is sharp. The strongest peak of energy loss can lie far higher. Over 8 eV ε₁ often grazes zero, so the plasmon can be many eV wide, and another zero could have counted. Its energy hasn't been tested against measurement."], "structure": {"cell": {"a": 3.067, "c": 14.812}, "sites": [["Rh", "1a", 0, 0, 0], ["Pt", "2g", 0, 0, 0.1985], ["Pt", "2g", 0, 0, 0.3997], ["Zn", "1d", 0.5, 0.5, 0.5], ["Zn", "2h", 0.5, 0.5, 0.095], ["Zn", "2h", 0.5, 0.5, 0.2982]], "relaxed_in": "r²SCAN", "starting_structure": "a calculated one from the Alexandria database"}, "values": {"unscreened_plasma_energy_of_free_electrons_eV": 5.44, "least_unscreened_plasma_energy_over_polarisations_eV": 4.66, "polarisation_of_plasmon_and_onset": "across c", "lowest_plasmon_eV": 19.1, "interband_onset_eV": null, "reflectance_percent": {"450 nm": 48, "550 nm": 57, "633 nm": 60, "650 nm": 61}, "permittivity_at_633_nm": {"ε1": -6.1, "ε2": 16}, "interband_ε2": {"0.5 eV": 60, "0.75 eV": 37, "1 eV": 28, "1.25 eV": 24, "1.5 eV": 20, "2 eV": 16, "3 eV": 11, "5 eV": 5.9}, "plasmonic_quality_−ε1/ε2_at_633_nm": 0.38, "colour_CIELAB": {"L*": 80, "a*": 0, "b*": 8, "C*": 8}, "sunlight_absorbed_by_an_opaque_piece_percent": 35, "daylight_through_a_10_nm_film_percent": 29, "width_of_hyperbolic_range_eV": 0.0, "absorption_of_a_small_sphere_in_water_um2_per_um3": {"400 to 700 nm": 21, "700 to 1350 nm": 5.1}, "mean_interband_ε2_from_800_to_2500_nm": 31}, "ground_state": {"method": "r²SCAN", "program": "dft", "energy_above_hull_meV_per_atom": 33, "magnetic_order": "none"}, "notes_on_the_results": {"notes": ["The free electrons' plasma energy is 5.44 eV (5.8 across c and 4.7 along c). The plasmon is given for light polarised across c, where the crystal conducts best. That polarisation's ε₁ first rises through zero at 4.24 eV, but with an ε₂ of 6.2 that is too damped to count as a plasmon. The lowest zero that is sharp, or has little loss, is the plasmon at 19.10 eV.", "Up to 8 eV, the mean ε₂ of the transitions between bands has a local peak of 7.1 at 5.8 eV. For light polarised across c, the ε₂ of the transitions between bands is already over 1 at 0.3 eV, the lowest energy that is looked at, so no onset is given. A clear window, in which it stays under 1 just above the plasmon, is looked for only where the plasmon lies under 5 eV.", "At 633 nm, depending on the polarisation, it reflects 63% across c and 55% along c, a contrast of 8 points.", "Between 0.5 and 5 eV, a small sphere of it in water absorbs with its most prominent peak at 4.52 eV, where its cross-section for each volume is 57 μm² per μm³ and ε is −0.02 + 6.5i for the polarisation that absorbs most. The sphere's plasmon needs ε₁ near −3.5 and a small ε₂.", "From 5.94 eV to 6.22 eV, ε₁ is negative for one polarisation and positive for another, and that is the widest of several such stretches. But to count as hyperbolic it has to be larger in size than ε₂ in both, and no such range is 0.05 eV wide. Within that stretch it comes nearest at 5.99 eV, where ε is 0.28 + 6.5i across c and −0.31 + 7.3i along c."]}, "run_times": {"this_property": ["r²SCAN single point with independent-particle optics (10 atoms, 392 k-points, 148 bands, k·p interpolation between the k-points): 1.9 min on 4 vCPUs (AMD EPYC)."]}}